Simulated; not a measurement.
{"formula": "Dy3FeGaSe7", "space_group": "P6_3", "property": "magnetic ordering temperature, exchange couplings and magnons", "method": {"name": "r²SCAN linear response, with a classical Monte Carlo", "program": "Our DFT code and UppASD 6.0.2"}, "notes": ["These values belong to the calculated collinear order, which may well not be the real one, and another order would have others.", "The spins are turned slightly, with all the electrons free to relax, and the energy is mapped on E = −Σ J e·e over pairs of unit vectors, so a positive J favours parallel spins.", "The model leaves out anisotropy, which can hold a collinear order against a small gain.", "The Curie–Weiss temperature is much rougher than an ordering temperature, and can have the wrong sign where couplings compete.", "A coupling's neighbours are the number of such pairs that an atom of its first site has, on average.", "With the same couplings, quantum spins S would have mean-field and Curie–Weiss temperatures (S + 1)/S times as large as these classical ones.", "The remaining notes are on the crystal's structure and ground state.", "Dy is calculated as trivalent, with its 4f electrons held in the core, so their moment and levels are left out. Its PAW file is pslibrary's, regenerated with an added f projector that was set by agreement with VASP.", "r²SCAN can choose the wrong magnetic order, or give one to a crystal that really has none."], "caution": "Some of these results are doubtful; see the notes after them.", "structure": {"cell": {"a": 10.021, "c": 6.445}, "sites": [["Dy", "6c", 0.1575, 0.3766, 0], ["Fe", "2a", 0, 0, 0.3306], ["Ga", "2b", "1/3", "2/3", 0.422], ["Se", "2b", "1/3", "2/3", 0.7917], ["Se", "6c", 0.0853, 0.5653, 0.2644], ["Se", "6c", 0.1065, 0.2415, 0.5894]], "relaxed_in": "r²SCAN", "starting_structure": "a measured one from the Crystallography Open Database"}, "values": {"neel_temperature_without_4f_moments_K": null, "mean_field_temperature_without_4f_moments_K": 227, "curie_weiss_temperature_without_4f_moments_K": -235, "model_keeps_the_order": false, "magnon_bandwidth_meV": null, "mean_spins_with_what_they_induce_μB": {"Fe": 3.9}, "chief_couplings": [{"pair": "Fe–Fe", "distance_Å": 3.22, "neighbours": 2, "spins": "opposed", "J_meV": -29.6}, {"pair": "Fe–Fe", "distance_Å": 6.45, "neighbours": 2, "spins": "parallel", "J_meV": -0.39}, {"pair": "Fe–Fe", "distance_Å": 9.67, "neighbours": 2, "spins": "opposed", "J_meV": -0.21}, {"pair": "Fe–Fe", "distance_Å": 10.53, "neighbours": 12, "spins": "opposed", "J_meV": {"from": -0.06, "to": -0.01}}]}, "ground_state": {"method": "r²SCAN", "program": "our DFT code", "energy_above_hull_meV_per_atom": 37, "magnetic_order_without_4f_moments": "antiferromagnetic"}, "notes_on_the_results": {"notes": ["In this calculation it is an insulator. The 4f spins of Dy are left out, since those electrons are held in the core. So these results are for the other spins alone. In the real crystal the 4f spins couple to those, which can change the order, its temperature and its magnons, most where the other spins' own couplings are weak.", "All of one atom's couplings add up to: Fe +58.6 meV. In such a sum each counts as positive where it favours this order. The model fades them out between 7 and 14 Å, and each sum is of the faded ones, though the chief couplings are given whole. In the model, parallel spins lie 60 meV per spin above this order, with the structure held.", "Cooled in UppASD, the model ends in a spiral or canted state, 0.06 meV per spin below this order. That gain is 0.2% of the cooled state's energy. In that state the Fe–Fe pairs at 10.02 Å that are parallel in this order have a mean cosine of −0.48, and the Fe–Fe pairs at 10.53 Å that are opposed in this order have a mean cosine of +0.48.", "In a classical Monte Carlo (UppASD) the cooled state orders at 8.2 K, against 227 K in mean field. Since that state isn't the collinear order that was calculated, only the mean-field figure, which is nearly the same for both, is given as a value. Its couplings of over a twentieth of the strongest join the spins only into chains. The Monte Carlo's figure then rests on what little holds the order together, and on the shape of the sample that was simulated, so it isn't given as a value. Whether and where the real crystal orders would also depend on quantum fluctuations and on the anisotropy, which is left out.", "The response is on a k-mesh of 30 points, with a smearing of 0.05 eV.", "For Cr, Mn, Fe and Ni, r²SCAN's couplings are usually too strong (judging by Alaei et al., arXiv:2504.15764). Classical spins order too low, which partly hides that in the temperature.", "The remaining notes are on the crystal's structure and ground state.", "A distortion to a lower symmetry strains the crystal by up to 0.5% and shifts atoms by up to 0.04 Å, which is averaged out in the structure that is given.", "Without a U, the gap in r²SCAN of a compound with moments on an open d shell can be several times too narrow."]}, "run_times": {"this_property": ["Our DFT code, r²SCAN single point (48 atoms, 12 k-points, spin-polarised, light settings): 64 s on 16 vCPUs (AMD EPYC).", "Our DFT code, r²SCAN single point with exchange couplings (48 atoms, 30 k-points, spin-polarised): 4.8 min on 60 vCPUs (Intel Xeon).", "UppASD, classical Heisenberg Monte Carlo temperature scan with the model's ground state (4 spins and 100 couplings per cell, supercells of some thousands of spins): 3.4 min on 2 vCPUs (AMD EPYC).", "Together these used 5.2 vCPU-hours."]}}